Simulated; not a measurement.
{"material": "TiGe₂ on AlN(000-1)", "family": "contacts to nitride semiconductors", "design": {"semiconductor": "AlN", "face": "(000-1)", "contact": "TiGe2"}, "name": "TiGe₂ on AlN(000-1)", "semiconductor": "AlN", "semiconductor_face": "(000-1)", "contact": "TiGe2", "contact_structure": "C54", "contact_space_group": "Fddd", "spin": "none, so any magnetic order is left out", "terminating_element": null, "segregated_element": null, "method": "Periodic cells of alternating semiconductor and contact, each with two interfaces and its own orientation of the contact, which takes the strain. The learned potential PET-MAD chose each cell's endings and arrangement. Our DFT code then relaxed all but the semiconductor's middle in r²SCAN (PAW, 480 eV). A barrier joins r²SCAN's Fermi level to the bulk's HSE06 band edges through the electrostatic potential in that middle, with spin–orbit coupling in the valence edge. It is the named face's, and the interface energy is the mean of that face's and the opposite one's. The interface energy is against the bulk semiconductor and the strained contact, whose strain energy is the learned potential's, at the chemical potentials given, and against the pure element for any added atoms. A relaxation has settled once its forces are under 0.12 eV/Å and the next step promises under 0.03 eV, or once they are under 0.35 eV/Å and two steps have gained under 0.03 eV.", "check_against_measurements": {"summary": "This method failed its comparison with measurements on such contacts. Against published electron barriers of 13 contacts on GaN and AlN, it was 1.16 eV off (root mean square), though studies of n-type and p-type layers differ by more than that among themselves. Within one study, the difference between two contacts was 1.00 eV off, which is worse than the 0.42 eV of predicting none. AlGaN₂, BN, most compounds and interface energies are unchecked. That comparison came before the search was made to favour stoichiometric faces, and a rerun of most of its cases was still worse than predicting none. The calculated gaps of GaN and AlN are 3.15 and 5.61 eV, against a measured 3.43 (Liu et al., MRS Proceedings) and 6.02 (Physical Review B 82, 075208, 2010). So these values are this method's, and aren't known to be a real contact's.", "properties": {}}, "notes": ["with one cell, the barrier is that of the arrangement found, and another search could give a different one", "on this polar face the barrier is rough, as the potential's slope in the semiconductor's middle is followed in a straight line to the face", "every interface is clean and at 0 K; the search lets the outer 3 to 4 Å of each crystal mix, which for a reactive metal can take up most or all of the contact, as that may be only 11 Å thick", "the search is short and can miss the lowest arrangement, and the barriers have no image lowering or band bending", "the k-mesh is shifted to leave out the zone's centre, so states at a band's very edge aren't sampled; a negative barrier means that the Fermi level lies in the band, and its size is rough", "VASP supplied the band edges' small steps from the k-mesh to the true extrema, and the spin–orbit shift", "the search could add or remove outer atoms, so the element that meets the contact needn't be the one that usually ends this face"], "electron_barrier_eV": 2.28, "hole_barrier_eV": 3.33, "hse06_band_gap_eV": 5.61, "interface_energy_J_per_m2": 1.29, "values_are": "means over the cells", "cells_without_a_result": 0, "barrier_standard_error_eV": 0.27, "barrier_standard_error_is": "from the 0.27 eV by which such a contact's cells usually scatter", "chemical_potentials_against_the_elements_eV": {"Al": -1.63, "N": -1.63, "Ti": -0.6, "Ge": -0.3}, "cells": [{"contact_face": "(011)", "contact_strains_percent": [6.8, 1.2], "area_angstrom2": 33.4, "formula": "Al34Ge16N36Ti11", "electron_barrier_eV": 2.28, "hole_barrier_eV": 3.33, "interface_energy_J_per_m2": 1.29, "rough_electron_barrier_at_the_opposite_face_eV": 1.97, "k_mesh": [6, 4, 1], "largest_force_eV_per_angstrom": 0.146, "relaxation_settled": true, "thickest_mixed_layer_angstrom": 0.0, "contact_atoms": 27, "contact_atoms_over_3.6_angstrom_from_the_semiconductors": 16, "structure_from_the_learned_potential": {"lattice_angstrom": [[4.659, 2.69, 0.0], [-3.106, 5.38, 0.0], [1.029, -2.614, 35.496]], "species": ["Ti", "Ti", "Ge", "Ge", "Ge", "Ge", "Ti", "Al", "Al", "Ti", "N", "N", "N", "N", "Al", "Al", "Al", "Al", "N", "N", "N", "N", "Al", "Al", "Al", "Al", "N", "N", "N", "N", "Al", "Al", "Al", "Al", "N", "N", "N", "N", "Al", "Al", "Al", "Al", "N", "N", "N", "N", "Al", "Al", "Al", "Al", "N", "N", "N", "N", "Al", "Al", "Al", "Al", "N", "N", "N", "N", "Al", "Al", "Al", "Al", "N", "N", "N", "N", "Al", "Al", "Al", "Al", "N", "N", "N", "N", "Ti", "Ti", "Ti", "Ge", "Ge", "Ge", "Ge", "Ti", "Ti", "Ge", "Ge", "Ge", "Ge", "Ti", "Ti", "Ge", "Ge", "Ge", "Ge"], "cartesian_positions_angstrom": [[1.297, 0.788, -14.521], [3.078, 5.358, -14.368], [1.772, 3.113, -12.928], [0.518, 5.524, -12.91], [-2.098, 4.461, -12.544], [-0.262, 1.438, -12.508], [-1.516, 2.704, -10.507], [1.549, 2.691, -10.336], [0.006, 5.365, -10.324], [0.029, 0.018, -10.295], [0.003, 3.584, -9.684], [-1.484, 6.307, -9.659], [3.053, 3.603, -9.643], [1.54, 6.223, -9.647], [-0.005, 3.583, -7.738], [3.093, 3.598, -7.727], [1.556, 6.26, -7.728], [1.572, 0.906, -7.726], [0.002, 0.0, -7.213], [0.002, 5.372, -7.176], [1.548, 2.693, -7.177], [-1.549, 2.692, -7.171], [3.109, 5.381, -5.253], [0.001, 5.377, -5.254], [0.001, -0.0, -5.265], [1.552, 2.69, -5.255], [1.553, 6.278, -4.697], [1.551, 0.895, -4.699], [3.108, 3.584, -4.698], [0.001, 3.586, -4.689], [1.553, 6.276, -2.781], [1.553, 0.897, -2.781], [3.106, 3.586, -2.781], [0.0, 3.586, -2.781], [3.106, 5.38, -2.193], [0.0, 5.38, -2.193], [0.0, 0.0, -2.193], [1.553, 2.69, -2.193], [3.106, 5.38, -0.294], [0.0, 5.38, -0.294], [0.0, 0.0, -0.294], [1.553, 2.69, -0.294], [1.553, 6.276, 0.294], [1.553, 0.897, 0.294], [3.106, 3.586, 0.294], [0.0, 3.586, 0.294], [1.553, 6.276, 2.193], [1.553, 0.897, 2.193], [3.106, 3.586, 2.193], [0.0, 3.586, 2.193], [3.106, 5.38, 2.781], [0.0, 5.38, 2.781], [0.0, 0.0, 2.781], [1.553, 2.69, 2.781], [3.107, 5.379, 4.665], [0.002, 5.377, 4.671], [0.002, -0.002, 4.674], [1.553, 2.696, 4.672], [1.555, 6.268, 5.288], [1.556, 0.902, 5.271], [3.109, 3.592, 5.286], [-0.008, 3.583, 5.291], [1.559, 0.909, 7.144], [3.118, 3.603, 7.168], [-0.023, 3.581, 7.177], [1.558, 6.255, 7.172], [1.559, 2.712, 7.761], [1.573, 8.062, 7.741], [-0.018, 5.372, 7.777], [3.098, 5.374, 7.865], [1.6, 2.759, 9.612], [-3.047, 5.31, 9.587], [-0.042, 5.393, 9.639], [3.037, 5.377, 9.798], [1.551, 0.99, 10.271], [0.008, 3.569, 10.336], [3.222, 3.513, 10.328], [1.44, 6.273, 10.322], [0.212, 1.503, 11.822], [3.152, 1.999, 11.961], [0.31, 4.1, 12.286], [-1.94, 5.006, 13.21], [2.816, 4.595, 13.238], [0.789, 5.841, 14.142], [1.411, 2.361, 14.082], [-0.57, 0.195, 15.08], [-0.856, 3.501, 15.131], [-0.779, 5.868, 16.283], [2.026, 3.874, 16.286], [0.128, 1.744, 17.08], [-2.641, 3.752, 17.06], [0.278, 4.107, 18.184], [3.043, 2.095, 18.218], [-1.507, 1.812, 19.221], [-1.903, 5.218, 19.197], [0.962, 5.692, 20.159], [1.282, 2.31, 20.062]]}, "structure_relaxed_in_r2scan": {"lattice_angstrom": [[4.659, 2.69, 0.0], [-3.106, 5.38, 0.0], [0.68, -2.763, 35.438]], "species": ["Ti", "Ti", "Ge", "Ge", "Ge", "Ge", "Ti", "Al", "Al", "Ti", "N", "N", "N", "N", "Al", "Al", "Al", "Al", "N", "N", "N", "N", "Al", "Al", "Al", "Al", "N", "N", "N", "N", "Al", "Al", "Al", "Al", "N", "N", "N", "N", "Al", "Al", "Al", "Al", "N", "N", "N", "N", "Al", "Al", "Al", "Al", "N", "N", "N", "N", "Al", "Al", "Al", "Al", "N", "N", "N", "N", "Al", "Al", "Al", "Al", "N", "N", "N", "N", "Al", "Al", "Al", "Al", "N", "N", "N", "N", "Ti", "Ti", "Ti", "Ge", "Ge", "Ge", "Ge", "Ti", "Ti", "Ge", "Ge", "Ge", "Ge", "Ti", "Ti", "Ge", "Ge", "Ge", "Ge"], "cartesian_positions_angstrom": [[1.56, 0.874, -14.492], [3.36, 5.474, -14.312], [2.147, 3.09, -12.85], [0.744, 5.551, -12.84], [-1.92, 4.565, -12.518], [-0.005, 1.509, -12.48], [-1.483, 2.724, -10.643], [1.556, 2.698, -10.331], [0.022, 5.364, -10.327], [0.051, 0.029, -10.293], [-0.005, 3.58, -9.69], [-1.469, 6.31, -9.631], [3.061, 3.616, -9.649], [1.552, 6.227, -9.649], [-0.011, 3.579, -7.771], [3.095, 3.606, -7.765], [1.564, 6.258, -7.765], [1.577, 0.906, -7.734], [0.003, 0.002, -7.196], [0.009, 5.369, -7.164], [1.549, 2.698, -7.167], [-1.547, 2.694, -7.152], [3.109, 5.382, -5.263], [0.005, 5.375, -5.266], [0.001, -0.0, -5.279], [1.553, 2.695, -5.268], [1.553, 6.279, -4.682], [1.554, 0.896, -4.688], [3.109, 3.585, -4.683], [0.002, 3.586, -4.674], [1.553, 6.276, -2.781], [1.553, 0.897, -2.781], [3.106, 3.586, -2.781], [0.0, 3.586, -2.781], [3.106, 5.38, -2.193], [0.0, 5.38, -2.193], [0.0, 0.0, -2.193], [1.553, 2.69, -2.193], [3.106, 5.38, -0.294], [0.0, 5.38, -0.294], [0.0, 0.0, -0.294], [1.553, 2.69, -0.294], [1.553, 6.276, 0.294], [1.553, 0.897, 0.294], [3.106, 3.586, 0.294], [0.0, 3.586, 0.294], [1.553, 6.276, 2.193], [1.553, 0.897, 2.193], [3.106, 3.586, 2.193], [0.0, 3.586, 2.193], [3.106, 5.38, 2.781], [0.0, 5.38, 2.781], [0.0, 0.0, 2.781], [1.553, 2.69, 2.781], [3.105, 5.378, 4.675], [0.001, 5.377, 4.682], [0.001, -0.003, 4.687], [1.552, 2.695, 4.681], [1.556, 6.267, 5.275], [1.556, 0.902, 5.259], [3.107, 3.59, 5.272], [-0.009, 3.582, 5.276], [1.559, 0.91, 7.15], [3.116, 3.602, 7.17], [-0.021, 3.583, 7.18], [1.557, 6.25, 7.181], [1.558, 2.712, 7.743], [1.57, 8.063, 7.702], [-0.021, 5.374, 7.753], [3.106, 5.372, 7.825], [1.587, 2.755, 9.619], [-3.058, 5.306, 9.566], [-0.03, 5.407, 9.648], [3.053, 5.372, 9.788], [1.535, 0.978, 10.228], [0.006, 3.589, 10.297], [3.218, 3.51, 10.276], [1.475, 6.275, 10.237], [0.252, 1.389, 11.847], [3.076, 2.085, 12.028], [0.23, 3.976, 12.283], [-1.95, 4.898, 13.257], [2.812, 4.531, 13.201], [0.774, 5.732, 14.118], [1.333, 2.244, 14.124], [-0.607, 0.093, 15.102], [-0.894, 3.388, 15.186], [-0.821, 5.81, 16.236], [1.945, 3.804, 16.233], [0.093, 1.622, 17.138], [-2.695, 3.652, 17.084], [0.217, 4.054, 18.182], [2.963, 2.029, 18.218], [-1.621, 1.774, 19.193], [-1.959, 5.197, 19.187], [0.884, 5.678, 20.133], [1.189, 2.25, 20.066]]}}], "notes_on_the_results": {"known_limit": "This design's search didn't favour stoichiometric faces.", "notes": ["the chemical potentials given are in the middle of the range that the two crystals allow; the search could add or remove atoms at those, as if from a reservoir, and the interface energy includes what that gained; had the two crystals been their only source, with pure elements left over, the same cells would give about 2.5 J/m², or less if those elements reacted in turn"]}, "run_times": ["structure search with the learned potential PET-MAD, 4 runs (74 to 177 atoms): 402 to 1,088 s each on 16 vCPUs (AMD EPYC).", "r²SCAN relaxation in our DFT code (97 atoms): 99 s on 16 vCPUs (AMD EPYC).", "r²SCAN single point in our DFT code (97 atoms): 193 s on 16 vCPUs (AMD EPYC)."]}